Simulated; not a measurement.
{"title": "On bare anatase TiO₂(101), NbCl₅ converts the oxide: one Ti atom leaves with Cl ligands, and the rest of the reagent stays", "sort": "conversion", "process": "A model of a step in thermal atomic layer etching. Materials and reagents are varied systematically, so this pair needn't be a known or workable etch.", "surface": "bare anatase TiO₂(101). The reacting atom is one of the top Ti atoms, chosen for its low coordination. It starts with 5 O as neighbours.", "notation": "Each energy is that of its equation's right side less the left, so it's negative where energy is released. What isn't in square brackets is a gas.", "series": [{"series": "On oxides, NbCl₅ converts the oxide: a metal atom leaves with Cl ligands, and the rest of the reagent stays", "what_changes": "the surface", "here": "bare anatase TiO₂(101)"}, {"series": "On bare anatase TiO₂(101), a reagent converts the oxide: one Ti atom leaves with Cl ligands, and the rest of the reagent stays", "what_changes": "the reagent", "here": "NbCl₅"}], "method": {"slab": "The slab was cut from the bulk crystal, with 4 corrugated layers, of which the lowest is held. Its back is bare and relaxed. For this record DFT relaxed all but the 48 held atoms of the slab's 192 (Ti₆₄O₁₂₈), in a periodic cell of 12.73 by 12.73 Å at 107° (1.55 nm²) that is 32.5 Å high.", "dft": "Plane-wave PAW DFT in our DFT code, with a cutoff of 570 eV (around which the plane waves fade out), the Γ point alone, Gaussian smearing of 0.02 eV and a dipole correction. Each gas is one molecule in a box, at the same cutoff. Structures were converged on r²SCAN+rVV10's own forces, to 0.03 eV/Å unless a doubt says otherwise, by our optimiser, in which a learned potential only chooses the next point. Each energy is then a single point with a search for lower electronic states, magnetic ones included. The values in HSE06-D3(BJ), rev-vdW-DF2, RPBE and ωB97M-V are such single points on r²SCAN+rVV10's structures, and not those methods' own minima or saddles. RPBE has no dispersion term, so can put a state that dispersion binds, as it does a large adsorbed molecule, far too high.", "search": "Each changed surface was searched with the potential PET-MAD-S 1.6, learned from r²SCAN without spin, with D3(BJ) added, in 432 relaxations from random starts, short hot dynamics, ligands placed anew and hops of anions. Only forms in which every ligand is whole and bonded to some metal atom or the new centre, and no other metal atom has moved by over 1.6 Å, were counted. Those counts include a deeper search, from new starts and with more moves of anions, for the surface with 1 Nb in place of its Ti atom, and 1 Cl adsorbed. Molecules' shapes and spins were searched with the learned potential OrbMol-v2. DFT relaxed the lowest one or few of each, and its own lowest is given. A lower form may exist."}, "known_errors": ["This sort of step hasn't been checked against measurements on surfaces.", "A search with twice the effort and another seed led DFT to a form of one of the changed surfaces over 0.1 eV lower in 11 of 46 repeated cases (by up to 1.33 eV). Those repeats were made without any deeper search. On halides, slabs with 1.5 to 2.1 times the atoms changed 12 cases' energies by 0.076 eV on average (2.1% of their mean size), and by at most 0.22. VASP, on the same structures and where it found the same total moments, changed 26 cases' energies by 0.035 eV on average (1.3% of their mean size), and by at most 0.18. A finer k-mesh changed 24 cases' energies by 0.007 eV on average (0.2% of their mean size), and by at most 0.08.", "With two or more ligands on the atom, one search alone can miss a far lower form. ", "Molecules and crystals passed our check of the changes between like cases, against measured or tabulated enthalpies, which include the vibrations that these energies lack. r²SCAN+rVV10's mean errors, with their shares of the enthalpies' mean size, were 0.17 eV (5%) for 19 sublimations of halides, 0.10 eV (9%) for 13 gaseous dimers and adducts, 0.31 eV (33%) for 9 gas reactions that each exchange two to four F for Cl (half of it from InF₃ alone) and 0.33 eV (35%) for 4 reactions that form gaseous acetylacetonates. In the first two groups its values mostly lie above the enthalpies. On r²SCAN+rVV10's structures the four shares were 4, 8, 50 and 52% in HSE06-D3(BJ); 11, 10, 39 and 46% in rev-vdW-DF2; 43, 42, 41 and 53% in RPBE; 4, 5, 35 and 24% in ωB97M-V.", "Energies are electronic ones, extrapolated to no smearing, with no zero-point, thermal or entropy terms and no spin–orbit coupling. They hold for this slab and coverage, and the slab's size wasn't varied for this case.", "These are differences between minima. No barrier was calculated, nor any decomposition of the ligands, and each gas is the one written molecule, though some would condense or form larger ones.", "A conversion counts from the free reagent and the bare surface, so it includes the binding of all that stays. The merely adsorbed reagent may lie far lower, so a negative value doesn't show that the oxide is etched."], "values": [{"quantity": "energy of the conversion", "definition": "[the starting surface] + NbCl₅ → [the surface with 1 Nb in place of its Ti atom, and 1 Cl adsorbed] + TiCl₄", "eV": {"r²SCAN+rVV10": -0.91, "HSE06-D3(BJ)": -0.96, "rev-vdW-DF2": -0.81, "RPBE": -0.61, "ωB97M-V": -1.01}, "agreement": "The 4 methods with dispersion agree on the sign, and span 0.20 eV, or 22% of r²SCAN+rVV10's value. RPBE, without dispersion, has the same sign as r²SCAN+rVV10."}], "states": {"about": "All of these are r²SCAN+rVV10's, unless a key names another method. An atom's number is its place in the cell, and a bonded neighbour is any atom within about 1.3 times the sum of the covalent radii. A slab's gap and edges are those of the whole thin slab at its k-points, surface states and underside included, so they aren't the material's own. Where a molecule has no bound empty level, its LUMO is a state of its box. The dipole is the whole cell's, and is positive where its positive end is on top. Numbers differ from state to state. Positions are those of the reacting atom, its ligands and their bonded neighbours, or of the atoms around a vacancy, with the vacuum along +z.", "each": [{"state": "the starting surface", "formula": "Ti₆₄O₁₂₈", "bonded_neighbours_Å": {"Ti181": "O149 1.77, O189 1.82, O173 1.97, O175 1.97, O164 2.03"}, "bonds_that_tie_it_to_the_surface_Å": {"Ti181": [1.77, 1.82, 1.97, 1.97, 2.03]}, "bader_charges_e": {"Ti181": 2.29}, "gap_eV": {"r²SCAN+rVV10": 2.84, "HSE06-D3(BJ)": 3.98}, "band_edges_from_the_vacuum_eV": {"r²SCAN+rVV10": {"highest_filled": -7.83, "lowest_empty": -4.99}, "HSE06-D3(BJ)": {"highest_filled": -8.55, "lowest_empty": -4.58}}, "dipole_e_Å": 0.01, "positions_Å": "O149 4.03 8.75 16.42; O164 6.37 7.03 17.39; O173 4.08 6.37 18.14; O175 6.32 9.41 18.14; Ti181 4.79 8.19 17.92; O189 3.51 9.14 18.80"}, {"state": "NbCl₅", "formula": "NbCl₅", "bonded_neighbours_Å": {"Nb1": "Cl6 2.27, Cl4 2.27, Cl5 2.27, Cl2 2.32, Cl3 2.32"}, "bader_charges_e": {"Nb1": 2.41, "Cl6": -0.47}}, {"state": "the surface with 1 Nb in place of its Ti atom, and 1 Cl adsorbed", "formula": "NbTi₆₃O₁₂₈Cl", "other_starts_relaxed_by_dft_lie_higher_by_eV": [0.47], "bonded_neighbours_Å": {"Nb192": "O188 1.85, O173 1.99, O175 1.99, O149 2.07, O164 2.13, Cl193 2.32"}, "bonds_that_tie_it_to_the_surface_Å": {"Nb192": [1.85, 1.99, 1.99, 2.07, 2.13]}, "ligands'_bonds_to_metal_atoms_Å": ["Cl: Cl193–Nb192 2.32"], "bader_charges_e": {"Nb192": 2.81, "Cl193": -0.55}, "gap_eV": {"r²SCAN+rVV10": 2.83, "HSE06-D3(BJ)": 3.91}, "band_edges_from_the_vacuum_eV": {"r²SCAN+rVV10": {"highest_filled": -8.08, "lowest_empty": -5.25}, "HSE06-D3(BJ)": {"highest_filled": -8.77, "lowest_empty": -4.86}}, "dipole_e_Å": -0.22, "positions_Å": "O149 3.99 8.78 16.54; O164 6.31 7.07 17.37; O173 4.02 6.37 18.11; O175 6.30 9.47 18.11; O188 3.37 9.24 18.91; Nb192 4.79 8.19 18.35; Cl193 5.50 7.67 20.51"}, {"state": "TiCl₄", "formula": "TiCl₄", "bonded_neighbours_Å": {"Ti1": "Cl3 2.17, Cl4 2.17, Cl5 2.17, Cl2 2.17"}, "bader_charges_e": {"Ti1": 2.03, "Cl2": -0.51, "Cl3": -0.51, "Cl4": -0.51, "Cl5": -0.51}, "homo_lumo_gap_eV": {"r²SCAN+rVV10": 4.08, "HSE06-D3(BJ)": 5.12}, "positions_Å": "Ti1 8.07 8.01 7.99; Cl2 9.58 6.68 7.18; Cl3 6.42 6.84 8.79; Cl4 8.94 9.21 9.58; Cl5 7.33 9.32 6.42"}]}, "run_times": ["r²SCAN+rVV10 relaxation in our DFT code, with the learned potential PET-MAD choosing the steps, 3 runs (192 to 193 atoms): 134 to 304 s each on 16 vCPUs (AMD EPYC, Intel Xeon).", "r²SCAN+rVV10 single point in our DFT code, with a search for lower electronic states, 3 runs (192 to 193 atoms): 199 to 296 s each on 16 vCPUs (AMD EPYC, Intel Xeon).", "search for low forms with the learned potential PET-MAD and D3(BJ), 4 runs (193 to 195 atoms): 1,790 to 7,698 s each on 16 vCPUs (AMD EPYC, Intel Xeon).", "search for low forms with the learned potential PET-MAD and D3(BJ) (192 atoms): 4,160 s on 32 vCPUs (AMD EPYC).", "rev-vdW-DF2 single point in our DFT code, with a search for lower electronic states, 2 runs (192 to 193 atoms): 96 to 201 s each on 16 vCPUs (AMD EPYC).", "RPBE single point in our DFT code, with a search for lower electronic states, 2 runs (192 to 193 atoms): 85 to 111 s each on 16 vCPUs (AMD EPYC, Intel Xeon).", "HSE06-D3(BJ) single point in our DFT code, with a search for lower electronic states (192 atoms): 30 s on one H200.", "ωB97M-V single point in our DFT code, with a search for lower electronic states (192 atoms): 55 s on one H200.", "search for a molecule's low forms with the learned potential OrbMol-v2, 2 runs (5 to 6 atoms): 16 to 24 s each on 8 vCPUs (AMD EPYC).", "r²SCAN+rVV10 relaxation of a molecule in our DFT code, with the learned potential OrbMol-v2 choosing the steps, 2 runs (5 to 6 atoms): 15 to 29 s each on 16 vCPUs (AMD EPYC).", "r²SCAN+rVV10 single point of a molecule in our DFT code, with a search for lower electronic states, 2 runs (5 to 6 atoms): 44 to 67 s each on 8 vCPUs (AMD EPYC).", "rev-vdW-DF2 single point of a molecule in our DFT code, with a search for lower electronic states, 2 runs (5 to 6 atoms): 27 to 49 s each on 8 vCPUs (AMD EPYC).", "RPBE single point of a molecule in our DFT code, with a search for lower electronic states, 2 runs (5 to 6 atoms): 11 to 21 s each on 8 vCPUs (AMD EPYC).", "HSE06-D3(BJ) single point of a molecule in our DFT code, with a search for lower electronic states (6 atoms): 12 s on one H200.", "ωB97M-V single point of a molecule in our DFT code, with a search for lower electronic states, 2 runs (5 to 6 atoms): 16 to 22 s each on one H200.", "HSE06-D3(BJ) single point in our DFT code, with a search for lower electronic states (193 atoms): 27 s on one H100.", "ωB97M-V single point in our DFT code, with a search for lower electronic states (193 atoms): 68 s on one H100.", "HSE06-D3(BJ) single point of a molecule in our DFT code, with a search for lower electronic states (5 atoms): 10 s on one H100."]}